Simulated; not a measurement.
{"formula": "Cs2InTiCl6", "space_group": "Immm", "property": "orbital make-up of the electronic states", "method": {"name": "r²SCAN+U+rVV10 (U = 1.4 eV on Ti), with Löwdin's projections of the states", "program": "our DFT code", "known_error": "In our tests on eleven compounds of Cr to Ni, VASP's U, which acts on other orbitals than our DFT code's, gave the d states 1 to 9 points more of the valence edge, in one made the lowest empty state another band's, and moved the d states' centre up by up to 0.4 eV and the anion's p down by up to 0.6 in the five where those were compared, while another choice of orbitals often changes a share by 10 to 60% of itself."}, "notes": ["Our DFT code projects the states on free atoms' orbitals, made orthogonal by Löwdin's method, and our own script averages over energy, so counts and shares are approximate.", "A shell's centre is the mean energy of the middle 80% of its filled states, over all its element's atoms, and its marks are the means around their 10% and 90% points. Its count includes its share of the bonds, so a formally empty shell has one too.", "Energies are from the valence-band top, and states are counted down to −17 eV. A shell may have gaps between its marks, so its centre is a mean and needn't be a level. Weight in a distant band can pull a mark far out, and the centre too.", "The U lowers the filled states of the shell that it acts on and raises the empty ones, so these figures depend on its size.", "The shares of the highest filled and the lowest empty state are means over any states that are degenerate with them. Those within 0.3 eV can differ, since a flatter band nearby can outweigh that state.", "The rest of the states lies in shells that aren't named, such as most elements' outer s, or in no orbital, as between the atoms. Most metals' empty p shells aren't projected on, so their neighbours' counts and shares take in part of that weight.", "The empty d shell of Cs isn't projected on, so the other atoms' shares take in part of that weight.", "These states are calculated without spin–orbit coupling, which would split Cs 5p and In 5p.", "The remaining notes are on the crystal's structure and ground state.", "In our tests on five chlorides and bromides, the gap in r²SCAN with a U was up to 1.5 eV too narrow.", "r²SCAN+U+rVV10 can choose the wrong magnetic order, or give one to a crystal that really has none.", "A U can give moments to a compound with one d electron that really has none, as it does the metal SrVO₃, and VO₂, whose ions really pair.", "With a U, an order of the d orbitals can distort a crystal far more than it really does."], "caution": "The crystal's structure or ground state is in some doubt; see the notes after the results.", "structure": {"cell": {"a": 7.579, "b": 7.636, "c": 10.8}, "sites": [["Cs", "4i", 0, 0, 0.2507], ["In", "2b", 0, 0.5, 0.5], ["Ti", "2d", 0.5, 0, 0.5], ["Cl", "4j", 0.5, 0, 0.273], ["Cl", "8n", 0.2245, 0.2733, 0]], "relaxed_in": "r²SCAN+U+rVV10 (U = 1.4 eV on Ti)", "starting_structure": "a calculated one from the Alexandria database"}, "values": {"filled_shells": {"Cs 5p": {"electrons_per_atom": 6.0, "centre_eV": -7.99, "lower_mark_eV": -8.0, "upper_mark_eV": -7.9}, "In 5s": {"electrons_per_atom": 1.9, "centre_eV": -2.11, "lower_mark_eV": -5.6, "upper_mark_eV": -0.2}, "In 5p": {"electrons_per_atom": 0.9, "centre_eV": null, "lower_mark_eV": null, "upper_mark_eV": -2.8}, "Ti 3d": {"electrons_per_atom": 2.4, "centre_eV": -2.49, "lower_mark_eV": null, "upper_mark_eV": -0.1}, "Cl 3p": {"electrons_per_atom": 5.6, "centre_eV": -3.16, "lower_mark_eV": -4.5, "upper_mark_eV": -2.2}}, "shares_within_0.3_eV_of_the_valence_band_top_percent": {"Ti 3d": 47, "Cl 3p": 25, "In 5s": 24, "the rest": 4}, "shares_within_0.3_eV_of_the_conduction_band_bottom_percent": {"Ti 3d": 86, "Cl 3p": 9, "In 5p": 1, "the rest": 3}, "shares_of_the_highest_filled_state_percent": {"In 5s": 58, "Cl 3p": 38, "the rest": 4}, "shares_of_the_lowest_empty_state_percent": {"Ti 3d": 84, "Cl 3p": 9, "In 5p": 3, "the rest": 4}}, "ground_state": {"method": "r²SCAN+U+rVV10", "program": "our DFT code", "energy_above_hull_meV_per_atom": 35, "magnetic_order": "antiferromagnetic"}, "notes_on_the_results": {"notes": ["Part of In 5p lies far down, among the s bands, which pull its lower mark down to −15.4 eV, and can pull its centre too, which comes out at −6.94 eV, so neither is given as a value.", "Part of Ti 3d lies far down, among the s bands, which pull its lower mark down to −7.4 eV, so that isn't given as a value.", "The highest energy at which Cs 5p holds most of the states is −7.88 eV, and the next band begins 1.80 eV above that.", "The remaining notes are on the crystal's structure and ground state.", "The crystal's structure is within 0.1 Å of space group Fm-3m.", "The crystal's relaxation began in space group Fm-3m with 10 atoms in the primitive cell, and didn't keep that symmetry.", "The spins lie 7.6 Å or more apart and hardly couple, so they would be paramagnetic at all but the lowest temperatures.", "The electrons with a U may settle in several states, and this is the lowest that a search found in this cell."]}, "run_times": {"this_property": ["Our DFT code, r²SCAN+U+rVV10 single point with density of states (20 atoms, 4×4×4 k-mesh, 9×9×9 k-mesh for the density of states, spin-polarised): 2.6 min on 16 vCPUs (Intel Xeon)."]}}